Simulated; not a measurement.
{"formula": "C11H8BrNO3", "space_group": "P-1", "property": "Bader charges", "method": {"name": "r²SCAN+rVV10, with Bader's analysis of the density", "program": "our DFT code", "known_error": "In our tests on over 100 crystals, our DFT code's and VASP's mean charges of an element differed by 0.01 e in the median, and by about 0.3 e at most, in perchlorates, where our DFT code's match a calculation with all the electrons."}, "notes": ["Sites are numbered by element in the order of the structure's list, and are given only where an element's atoms differ by 0.05 e or more.", "A Bader charge is not an oxidation state: in a salt it's usually smaller, and in an alloy it also counts how the atoms share the space.", "Our own script averages the atoms' charges, and gives any maximum of the density on a bond between two like atoms of a non-metal or metalloid to those atoms."], "caution": "The crystal's structure or ground state is in some doubt; see the notes after the results.", "values": {"mean_charges_e": {"C": 0.37, "H": 0.11, "O": -1.17, "N": -1.24, "Br": -0.15}, "charges_of_unlike_sites_e": {"C1": 0.1, "C2": -0.05, "C3": 0.04, "C4": -0.02, "C5": 1.68, "C6": 0.99, "C7": 0.95, "C8": -0.03, "C9": 0.43, "C10": -0.03, "C11": -0.03, "H1": 0.08, "H2": 0.1, "H3": 0.1, "H4": 0.12, "H5": 0.13, "H6": 0.13, "H7": 0.11, "H8": 0.11, "O1": -1.14, "O2": -1.14, "O3": -1.22}, "mean_basin_volumes_Å3": {"C": 9.2, "H": 5.8, "O": 16.3, "N": 20.7, "Br": 34.3}}, "structure": {"cell": {"a": 4.003, "b": 11.311, "c": 11.329, "alpha": 93.24, "beta": 95.74, "gamma": 90.49}, "sites": [["C", "2i", 0.025, 0.0828, 0.2111], ["C", "2i", 0.027, 0.5917, 0.751], ["C", "2i", 0.046, 0.2016, 0.1899], ["C", "2i", 0.0743, 0.7067, 0.7315], ["C", "2i", 0.1426, 0.9682, 0.6916], ["C", "2i", 0.1446, 0.4452, 0.1483], ["C", "2i", 0.1874, 0.9981, 0.1405], ["C", "2i", 0.2081, 0.2363, 0.0882], ["C", "2i", 0.229, 0.1525, 0.6044], ["C", "2i", 0.2543, 0.351, 0.0676], ["C", "2i", 0.3662, 0.2614, 0.6768], ["H", "2i", -0.0385, 0.8245, 0.4659], ["H", "2i", 0.111, 0.5223, 0.6915], ["H", "2i", 0.1736, 0.3096, 0.7203], ["H", "2i", 0.1999, 0.7322, 0.6566], ["H", "2i", 0.2978, 0.1676, 0.0291], ["H", "2i", 0.3812, 0.3775, -0.0073], ["H", "2i", 0.4244, 0.101, 0.5663], ["H", "2i", 0.4226, 0.7566, 0.2591], ["O", "2i", 0.062, 0.0823, 0.6844], ["O", "2i", 0.198, 0.5507, 0.1341], ["O", "2i", 0.329, 0.9162, 0.6291], ["N", "2i", 0.3298, 0.9267, 0.0889], ["Br", "2i", 0.4693, 0.6316, 0.435]], "relaxed_in": "r²SCAN+rVV10", "starting_structure": "a measured one from the Crystallography Open Database"}, "ground_state": {"method": "r²SCAN+rVV10", "program": "our DFT code", "energy_above_hull_meV_per_atom": 356, "magnetic_order": "none"}, "notes_on_the_results": {"notes": ["The remaining notes are on the crystal's structure and ground state.", "In our tests on crystals of molecules, so narrow a gap in r²SCAN+rVV10 was typically 25 to 40% narrower than HSE06's, which may itself be too narrow."]}, "run_times": {"this_property": ["Our DFT code, r²SCAN+rVV10 single point with Bader charges (48 atoms, 90 k-points): 58 s on 16 vCPUs (Intel Xeon)."]}}